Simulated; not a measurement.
{"formula": "V2WAl", "space_group": "P4/mmm", "property": "orbital make-up of the electronic states", "method": {"name": "r²SCAN, with Löwdin's projections of the states", "program": "our DFT code", "known_error": "In our tests on 61 crystals, our DFT code and VASP agreed within 0.05 eV on a centre and 1 point on a share nine times in ten, but another choice of orbitals often changes a share by 10 to 60% of itself, and typically moves a centre by 0.1 eV, or by 0.3 for an early metal's d and 0.7 for a metal's p."}, "notes": ["Our DFT code projects the states on free atoms' orbitals, made orthogonal by Löwdin's method, and our own script averages over energy, so counts and shares are approximate.", "A shell's centre is the mean energy of the middle 80% of its filled states, over all its element's atoms, and its marks are the means around their 10% and 90% points. Its count includes its share of the bonds, so a formally empty shell has one too.", "Energies are from the Fermi level, and states are counted down to −17 eV. A shell may have gaps between its marks, so its centre is a mean and needn't be a level. Weight in a distant band can pull a mark far out, and the centre too.", "Densities of states are of both spins, and are converged to about 5%, except beside narrow peaks and in dips. Those at the Fermi level are averaged over about 0.1 eV, so beside a steep edge they take in its tail.", "The rest of the states lies in shells that aren't named, such as most elements' outer s, or in no orbital, as between the atoms. Most metals' empty p shells aren't projected on, so their neighbours' counts and shares take in part of that weight.", "These states are calculated without spin–orbit coupling, which would split W 5d.", "The remaining notes are on the crystal's structure and ground state.", "r²SCAN can give a metal moments that are too large, or that the real one lacks, and can choose the wrong order."], "values": {"filled_shells": {"V 3d": {"electrons_per_atom": 3.9, "centre_eV": -1.92, "lower_mark_eV": -4.1, "upper_mark_eV": -0.5}, "W 5d": {"electrons_per_atom": 5.0, "centre_eV": -2.57, "lower_mark_eV": -4.3, "upper_mark_eV": -1.1}, "Al 3p": {"electrons_per_atom": 2.5, "centre_eV": -3.18, "lower_mark_eV": -6.4, "upper_mark_eV": -1.1}}, "states_at_the_fermi_level_per_eV_per_atom": 0.56, "mean_states_per_eV_per_atom_in_ranges_from_the_fermi_level": {"−1.5 to 0 eV": 0.85, "−0.3 to 0 eV": 0.63, "0 to 0.3 eV": 0.45, "0 to 1.5 eV": 0.88}, "shares_at_the_fermi_level_percent": {"V 3d": 75, "W 5d": 11, "Al 3p": 2, "the rest": 12}, "states_at_the_fermi_level_per_eV_per_atom_of_its_element": {"V 3d": 0.85, "W 5d": 0.24, "Al 3p": 0.054}}, "structure": {"cell": {"a": 3.148, "c": 5.883}, "sites": [["V", "2g", 0, 0, 0.2432], ["W", "1c", 0.5, 0.5, 0], ["Al", "1d", 0.5, 0.5, 0.5]], "relaxed_in": "r²SCAN", "starting_structure": "a calculated one from the Alexandria database"}, "ground_state": {"method": "r²SCAN", "program": "our DFT code", "energy_above_hull_meV_per_atom": 59, "magnetic_order": "antiferromagnetic"}, "notes_on_the_results": {"notes": ["Within 1.5 eV of the Fermi level the density of states, per eV and atom and averaged over about 0.1 eV, is highest (1.81) at +0.65 eV. It stays above half of that from +0.48 to +1.03 eV. Within 1.5 eV of the Fermi level it is lowest (0.37) at −0.40 eV."]}, "run_times": {"this_property": ["Our DFT code, r²SCAN single point with density of states (4 atoms, 726 k-points, 4,851-point k-mesh for the density of states, spin-polarised): 72 s on 4 vCPUs (AMD EPYC)."]}}